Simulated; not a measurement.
{"formula": "ZnCo(PO4)(OH)", "space_group": "P-1", "property": "electronic permittivity and Born charges", "method": {"name": "HSE06 perturbation theory, with the ions held, on the structure from r²SCAN+U (U = 2.3 eV on Co), in its magnetic order", "program": "dft", "known_error": "In our tests of HSE06 on 15 magnetic insulators, beside four in which it gave no value or didn't finish, the electronic permittivity was typically 6% from the measured one, and no crystal's mean error was much over 10%, except in two compounds of Eu, whose values were 20 and 51% too high, but no tested crystal was molecular or hydrogen-bonded."}, "notes": ["The indices and the reflectance, at normal incidence, hold well below the gap and above the vibrations, and the polarisability is by Clausius and Mossotti's relation. A single permittivity is a mean over directions, and the single index and the reflectance follow from the mean electronic permittivity. The principal indices are listed lowest first, and the birefringence is their spread.", "Tensors have x along a and y in the plane of a and b, and a Born tensor is that of the atom at its site's listed position, with a row for each direction of the field. An element's sites are numbered in the structure's order.", "The structure's stability wasn't tested in HSE06.", "The remaining notes are on the crystal's structure and ground state.", "In our tests on oxides, the gap in r²SCAN with a U missed measured ones by 0.5 eV on average, and was about as often too wide as too narrow.", "r²SCAN+U can choose the wrong magnetic order, or give one to a crystal that really has none."], "values": {"electronic_permittivity": 2.69, "refractive_index": 1.64, "principal_refractive_indices": [1.621, 1.644, 1.66], "birefringence": 0.039, "reflectance_below_the_gap": 0.059, "electronic_polarisability_Å3_per_formula_unit": 9.15, "electronic_permittivity_tensor": [[2.7, 0.01, 0.02], [0.01, 2.75, 0.01], [0.02, 0.01, 2.63]], "born_charges_e": [{"site": "Zn", "mean": 2.13, "tensor": [[1.83, -0.06, 0.16], [-0.06, 2.22, 0.1], [0.1, 0.18, 2.34]]}, {"site": "Co1", "mean": 2.15, "tensor": [[2.29, 0.06, 0.14], [-0.07, 2.33, -0.04], [-0.02, -0.18, 1.84]]}, {"site": "Co2", "mean": 2.24, "tensor": [[2.26, -0.05, 0.16], [0, 2.6, 0.03], [-0.02, 0.17, 1.87]]}, {"site": "H", "mean": 0.52, "tensor": [[0.77, 0.25, -0.18], [0.27, 0.48, -0.05], [-0.11, -0.02, 0.3]]}, {"site": "P", "mean": 3.63, "tensor": [[3.83, -0.04, -0.35], [0.08, 3.45, -0.1], [0.1, -0.3, 3.62]]}, {"site": "O1", "mean": -1.39, "tensor": [[-1.38, -0.07, -0.16], [-0.13, -1.33, 0.05], [-0.17, -0.03, -1.47]]}, {"site": "O2", "mean": -1.76, "tensor": [[-2.37, 0.1, 0.9], [0.08, -1.38, -0.05], [0.78, -0.02, -1.53]]}, {"site": "O3", "mean": -1.76, "tensor": [[-2.43, -0.05, -0.78], [-0.06, -1.42, -0.03], [-0.83, 0.01, -1.44]]}, {"site": "O4", "mean": -1.72, "tensor": [[-1.43, 0.04, 0.15], [0.08, -2.32, -0.53], [0.11, -0.45, -1.39]]}, {"site": "O5", "mean": -1.84, "tensor": [[-1.09, -0.17, 0.1], [-0.22, -2.15, 0.63], [0.06, 0.63, -2.28]]}]}, "structure": {"cell": {"a": 5.27, "b": 5.581, "c": 7.371, "alpha": 94.79, "beta": 100.01, "gamma": 92.91}, "sites": [["Zn", "2i", 0.3878, 0.292, 0.3655], ["Co", "1a", 0, 0, 0], ["Co", "1c", 0, 0.5, 0], ["H", "2i", 0.0922, 0.7573, 0.7196], ["P", "2i", 0.4444, 0.2019, 0.7821], ["O", "2i", 0.0523, 0.2742, 0.2179], ["O", "2i", 0.2577, 0.2501, 0.9163], ["O", "2i", 0.2737, 0.774, 0.1168], ["O", "2i", 0.379, 0.9494, 0.6784], ["O", "2i", 0.4122, 0.3902, 0.6356]], "relaxed_in": "r²SCAN+U (U = 2.3 eV on Co)", "starting_structure": "a calculated one from the Materials Project"}, "ground_state": {"method": "r²SCAN+U", "program": "dft", "energy_above_hull_meV_per_atom": 0, "magnetic_order": "antiferromagnetic"}, "run_times": {"this_property": ["HSE06 single point (36 atoms, 8 k-points, spin-polarised): 9.1 min on 16 vCPUs (AMD EPYC).", "HSE06 DFPT permittivity and Born charges with their ground state (36 atoms, 8 k-points, further k-points of its own for the field's response, spin-polarised): 6.4 min on 32 vCPUs (AMD EPYC).", "Together these used 5.8 vCPU-hours."]}}